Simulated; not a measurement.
{"formula": "CaFeP2O7", "space_group": "P-1", "property": "lattice thermal conductivity", "of": {"temperature_K": 600}, "method": {"name": "the phonons' Boltzmann equation with three-phonon, four-phonon and isotope scattering but none by spins, and wave-like tunnelling between branches, on forces from r²SCAN+U", "program": "The DFT code, phono3py 4.13 and FourPhonon 1.3, with our own scripts for the force constants", "known_error": "In our tests near 300 K, some in PBEsol, crystals that were too anharmonic for this method or had imaginary modes came out at 0.3 to 4 times the measured value."}, "notes": ["The crystal is taken as perfectly ordered, and any mixing of its elements on one kind of site, as in a solid solution, would usually lower the conductivity, and greatly if their masses differ widely.", "The forces are those of the antiferromagnetic state that was calculated, at 0 K. Heat that the spins carry is left out, and so is their scattering of phonons. That scattering would lower the lattice's part, above all where the spins are disordered. In our test at 300 K, MnF₂, MnO and MnTe, and NiO and Fe₂O₃ with a U, came out at 0.7 to 1.4 times their measured conductivities, but Cr₂O₃ at 3.4 times.", "An element's sites are numbered in the order in which the structure lists them.", "Wavevectors q are in the reciprocal axes of the conventional cell.", "The remaining notes are on the crystal's structure and ground state.", "In our tests on oxides, the gap in r²SCAN with a U missed measured ones by 0.5 eV on average, and was about as often too wide as too narrow.", "r²SCAN+U can choose the wrong magnetic order, or give one to a crystal that really has none."], "caution": "Some of these results are doubtful; see the notes after them.", "values": {"conductivity_W_per_m_K": null}, "structure": {"cell": {"a": 6.505, "b": 6.561, "c": 6.508, "alpha": 87.37, "beta": 67.38, "gamma": 82.38}, "sites": [["Ca", "2i", 0.2363, 0.1187, 0.2945], ["Fe", "2i", 0.3962, 0.3545, 0.7244], ["P", "2i", 0.1361, 0.6252, 0.1779], ["P", "2i", 0.2705, 0.859, 0.7613], ["O", "2i", 0.1028, 0.3737, 0.6518], ["O", "2i", 0.1009, 0.7671, 0.9815], ["O", "2i", 0.1255, 0.9429, 0.637], ["O", "2i", 0.2422, 0.4137, 0.0759], ["O", "2i", 0.2919, 0.7293, 0.2503], ["O", "2i", 0.3812, 0.0227, 0.8266], ["O", "2i", 0.4527, 0.6822, 0.6406]], "relaxed_in": "r²SCAN+U (U = 2.5 eV on Fe)", "starting_structure": "a calculated one from the Materials Project"}, "ground_state": {"method": "r²SCAN+U", "program": "dft", "energy_above_hull_meV_per_atom": 0, "magnetic_order": "antiferromagnetic"}, "notes_on_the_results": {"notes": ["The conductivity isn't settled, since at 600 K the calculated widths of its phonons are on average 8.7% of their frequencies, and we trust this perturbation theory only up to 8%. The fitted force constants give no imaginary phonon.", "The solution itself came to 1.28 W/(m K), as a mean over directions. That and the figures below may be far off, and count as no values. In our tests, crystals that were too anharmonic mostly came out at 0.4 to 0.9 times their measured conductivities, but CuI at 4 times. The force constants were fitted to the forces in 70 randomly displaced supercells, with Born charges found by perturbation theory with PBEsol+U, on the crystal as relaxed in that, with a U of 3.5 eV on Fe.", "By direction, the solution came to 1.56 W/(m K) along a, 1.17 along b and 1.16 along c, and its principal values are 0.99, 1.30 and 1.56. The lowest lies 40° from the normal to a and b.", "The heat capacity is 3.11 MJ/(m³ K). In displacements as large as classical thermal motion's, the cubic forces are 18% of the harmonic ones. The strongest bonds set that figure, which says little of a loosely held atom. Over all the modes, most of which carry little heat, the phonons' widths are on average 8.7% of their frequencies. Four-phonon collisions make 27% of the scattering of those that carry the heat.", "Half of the heat is carried by phonons below 129 cm⁻¹, and nine tenths below 951, in a spectrum that reaches 1223 and whose widest gap runs from 755 to 928. Half is carried by free paths of over 0.78 nm, in modes that hold 4.1% of the heat capacity. Half is carried by phonons that are faster than 2.2 km/s, and half by those that live longer than 0.39 ps. These medians follow whichever modes still carry the heat, so more scattering can raise them.", "By frequency, in steps of 200 cm⁻¹ from zero, the shares of the heat are 66, 15, 7, 1, 2 and 8%, with 1% above 1200. By branch, counted from the lowest at each wavevector, the first 6 carry 15, 14, 8, 5, 4 and 3%, and the other 60 together 51%.", "These are the 8 modes with the largest shares of the heat on this mesh of 343 wavevectors, each with its number of equivalent wavevectors, its frequency, speed and lifetime, and their joint share: branch 1 at q = (1/7, 0, 0), ×2, 26 cm⁻¹, 3.3 km/s, 16 ps, 6.0%; branch 1 at q = (1/7, 1/7, 0), ×2, 37 cm⁻¹, 3.6 km/s, 4.6 ps, 1.8%; branch 3 at q = (0, 1/7, 0), ×2, 48 cm⁻¹, 6.4 km/s, 1.3 ps, 1.7%; branch 1 at q = (0, 1/7, 0), ×2, 24 cm⁻¹, 3.2 km/s, 3.8 ps, 1.2%; branch 3 at q = (0, 0, 1/7), ×2, 41 cm⁻¹, 4.8 km/s, 1.4 ps, 1.1%; branch 2 at q = (1/7, 0, 0), ×2, 27 cm⁻¹, 3.5 km/s, 2.3 ps, 1.0%; branch 4 at q = (1/7, 0, −1/7), ×2, 78 cm⁻¹, 5.2 km/s, 1.2 ps, 0.8%; branch 2 at q = (1/7, −1/7, 0), ×2, 48 cm⁻¹, 4.1 km/s, 1.7 ps, 0.8%. The modes nearest Γ also stand for the longer waves that the mesh misses, so their shares, and those of the lowest frequencies, depend on the mesh. The four-phonon rates are sampled at random, so the lifetime and share of a mode that is scattered mostly that way can be far off.", "It would be 20% higher without four-phonon scattering, the same with one isotope of each element, and the same by relaxation times, which treat every collision as resisting the flow. Tunnelling between modes gives 60% of it, or 0.77 W/(m K), which is left out of the shares of the heat above. Our own correction for the longest sound waves, which phono3py's mesh samples poorly, gives 4% of the conductivity. In grains of 100 nm, whose walls scatter every phonon, it is 1.26 W/(m K), or 98% as much. That includes 0.77 W/(m K) of tunnelling, which was calculated again with the walls' scattering added to the modes' widths. Of the heat in those grains, tunnelling aside, half is carried below 136 cm⁻¹ and nine tenths below 961, and the lowest three branches carry 34%. With tunnelling, the conductivity within such a grain is 1.51 W/(m K) along a, 1.16 along b and 1.15 along c. Tunnelling isn't calculated again for the mean values without four-phonon scattering and with one isotope of each element, but is held at 0.77 W/(m K).", "By the fitted force constants, the lowest optical mode at Γ is 66 cm⁻¹, with 66% of its kinetic energy on Ca and 27% on O; and the lowest mode of the waves that double the cell, at q = (1/2, 0, 1/2), is 59 cm⁻¹, with 38% of its kinetic energy on O (17% on O6), 33% on Ca, 15% on Fe and 14% on P (11% on P2). A mode can be low because its atoms are heavy, so these shares needn't show which atom is held most loosely.", "At 600 K its phonons are strongly damped. Heat then also shifts their frequencies, which is left out, and can change the value by a third or more.", "A separate calculation of its harmonic spectrum, by frozen waves, found no imaginary mode at its own wavevectors."]}, "run_times": {"this_property": ["Drawing of randomly displaced supercells: 6 s on 4 vCPUs (Intel Xeon).", "r²SCAN+U single point, 74 runs (spin-polarised): from 25 s (132 atoms, 1 k-point) to 5.8 min (220 atoms, 2 k-points) on 16 vCPUs (AMD EPYC), summing to 2.8 h.", "PBEsol+U single point, 3 runs (44 atoms, spin-polarised): from 15 s (24 k-points) to 45 s (90 k-points) on 16 vCPUs (AMD EPYC), summing to 78 s.", "PBEsol+U search for the lowest filling of the orbitals (44 atoms, 8 k-points, spin-polarised, light settings): 2.0 min on 4 vCPUs (AMD EPYC).", "PBEsol+U relaxation (44 atoms, 24 k-points, spin-polarised, 9 steps): 45 s on 16 vCPUs (AMD EPYC).", "PBEsol+U single point with band energies, 2 runs (44 atoms, 90 k-points, spin-polarised): 83 s (bands at 38 k-points) and 86 s (bands at 86 k-points) on 16 vCPUs (AMD EPYC).", "PBEsol+U DFPT permittivity and Born charges with their ground state (44 atoms, 24 k-points, spin-polarised): 14 min on 16 vCPUs (AMD EPYC).", "phono3py and FourPhonon, phonon Boltzmann transport with three-phonon scattering and randomly sampled four-phonon processes, after a fit of force constants to given forces (22 atoms, 343 three-phonon q-points): 20 min on 16 vCPUs (AMD EPYC).", "Together these used 55 vCPU-hours."]}}